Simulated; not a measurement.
{"material": "CuZn(110) on TaSi₂(0001) (C40 structure)", "family": "metal films on silicides and a germanide", "design": {"metal": "CuZn(110)", "substrate": "TaSi2(0001)"}, "interface": "CuZn(110) on TaSi₂(0001) (C40 structure)", "metal_structure": "caesium chloride", "model": "A clean film on a clean face, at 0 K. It is strained to a common cell with at least six of its atoms to a layer, and never to a smaller one or a multiple of that, even where the two lattices match, so it usually meets the face at many different sites. The work of adhesion is the work to part them, or twice the metal's surface energy if that is less. The contact angle follows from it by the Young–Dupré equation.", "method": "r²SCAN+rVV10 with PAW at 450 eV, in the DFT code. The learned potential PET-MAD searched for the face's reconstruction and the film's placing, and DFT relaxed the lowest that it found, with the ceramic's lower half held and the film's outer layers rigid. There is no dipole correction. Each material's crystal and surface energy, and an insulator's band edges, were calculated once beforehand, and aren't among this design's timed runs.", "check_against_measurements": {"summary": "No measurement of wetting was found for these crystals, so the values are unchecked. On insulating oxides and halides, the same method's changes were 0.73 J/m² off, against 0.84 for predicting none.", "properties": {}}, "warnings": ["The film is perfectly ordered, and none of its elements is let gather at a face. Its contact angle is only formal."], "work_of_adhesion_J_per_m2": 3.23, "work_to_part_J_per_m2": 3.38, "work_to_part_before_sides_relax_J_per_m2": 3.85, "work_to_part_by_PET_MAD_J_per_m2": 2.76, "given_back_as_sides_relax_J_per_m2": {"film": 0.38, "ceramic": 0.1}, "contact_angle_degrees": 0, "metal_surface_energy_J_per_m2": 1.61, "ceramic_surface_energy_mean_of_both_faces_J_per_m2": 2.76, "first_layer_above_highest_ceramic_atom_angstrom": 2.12, "first_layer_to_nearest_ceramic_atom": {"Cu–Ta": {"least_angstrom": 2.86, "mean_angstrom": 2.98, "film_atoms": 5, "film_atoms_near_the_least": 5, "near_means_within_angstrom": 0.35}, "Cu–Si": {"least_angstrom": 2.28, "mean_angstrom": 2.33, "film_atoms": 5, "film_atoms_near_the_least": 5, "near_means_within_angstrom": 0.35}, "Zn–Ta": {"least_angstrom": 2.65, "mean_angstrom": 2.83, "film_atoms": 5, "film_atoms_near_the_least": 4, "near_means_within_angstrom": 0.35}, "Zn–Si": {"least_angstrom": 2.59, "mean_angstrom": 2.95, "film_atoms": 5, "film_atoms_near_the_least": 3, "near_means_within_angstrom": 0.35}}, "in_the_top_angstrom_of_a_cell_of_the_bare_face": "2 Si and 1 Ta", "area_angstrom2": 59.0, "film_principal_strains": [0.0548, -0.063], "angle_as_laid_between_film_shortest_in_plane_bond_and_face_shortest_repeat_degrees": 0.0, "k_mesh": [5, 2, 1], "crystals": ["TaSi₂ is indexed in P6422, with a = 4.767 Å, c = 6.556 Å, as DFT relaxed it. It started from the Crystallography Open Database's entry 1532207, which PET-MAD relaxed first.", "CuZn is indexed in Pm-3m, with a = 2.906 Å, as DFT relaxed it. It started from the Crystallography Open Database's entry 9008814, which PET-MAD relaxed first."], "structure_relaxed_by_PET_MAD": {"cell_angstrom": [[4.767, 0.0, 0.0], [-2.383, 12.384, 0.0], [0.0, 0.0, 30.598]], "elements": ["Ta", "Ta", "Ta", "Si", "Si", "Si", "Si", "Si", "Si", "Ta", "Ta", "Ta", "Si", "Si", "Si", "Si", "Si", "Si", "Ta", "Ta", "Ta", "Si", "Si", "Si", "Si", "Si", "Si", "Ta", "Ta", "Ta", "Si", "Si", "Si", "Si", "Si", "Si", "Ta", "Ta", "Ta", "Si", "Si", "Si", "Si", "Si", "Si", "Ta", "Ta", "Ta", "Si", "Si", "Si", "Si", "Si", "Si", "Zn", "Zn", "Zn", "Zn", "Zn", "Cu", "Cu", "Cu", "Cu", "Cu", "Zn", "Zn", "Zn", "Zn", "Zn", "Cu", "Cu", "Cu", "Cu", "Cu", "Zn", "Zn", "Zn", "Zn", "Zn", "Cu", "Cu", "Cu", "Cu", "Cu", "Zn", "Zn", "Zn", "Zn", "Zn", "Cu", "Cu", "Cu", "Cu", "Cu"], "positions_angstrom": [[2.385, 0.001, 5.676], [0.001, 4.129, 5.676], [2.385, 8.257, 5.676], [0.022, 1.412, 5.501], [2.405, 5.54, 5.501], [0.022, 9.668, 5.501], [2.365, 2.716, 5.5], [-0.019, 6.844, 5.5], [2.365, 10.972, 5.5], [3.576, 2.064, 7.782], [1.192, 6.192, 7.782], [-1.191, 10.32, 7.782], [1.261, 3.483, 7.76], [-1.122, 7.611, 7.76], [1.261, 11.739, 7.76], [1.124, 0.645, 7.76], [3.507, 4.773, 7.76], [1.124, 8.901, 7.76], [1.192, 2.064, 9.962], [-1.192, 6.192, 9.962], [1.192, 10.32, 9.962], [3.632, 0.655, 9.962], [1.249, 4.783, 9.962], [-1.134, 8.911, 9.962], [3.518, 3.473, 9.962], [1.134, 7.601, 9.962], [-1.249, 11.729, 9.962], [2.381, -0.002, 12.163], [-0.002, 4.123, 12.152], [2.38, 8.256, 12.152], [0.001, 1.308, 12.148], [2.382, 5.444, 12.144], [0.001, 9.566, 12.144], [2.381, 2.814, 12.147], [0.0, 6.937, 12.144], [2.382, 11.071, 12.147], [3.57, 2.057, 14.323], [1.189, 6.19, 14.327], [-1.186, 10.326, 14.32], [1.256, 3.451, 14.337], [-1.117, 7.604, 14.31], [1.267, 11.711, 14.343], [1.121, 0.675, 14.344], [3.499, 4.778, 14.313], [1.126, 8.934, 14.338], [1.19, 2.059, 16.521], [-1.201, 6.186, 16.437], [1.203, 10.329, 16.524], [3.532, 0.653, 16.535], [1.097, 4.78, 16.522], [-1.234, 8.864, 16.52], [3.62, 3.516, 16.542], [1.303, 7.605, 16.519], [-1.129, 11.73, 16.533], [4.649, 5.252, 18.818], [5.826, 2.32, 19.167], [2.443, 7.026, 18.867], [6.09, 9.853, 19.143], [4.801, 12.314, 18.93], [7.089, 4.392, 18.476], [3.489, 2.168, 18.5], [4.768, 7.892, 18.408], [3.668, 10.164, 18.502], [2.408, 12.373, 18.492], [5.853, 6.028, 20.926], [7.228, 3.541, 20.916], [4.3, 8.572, 20.793], [2.883, 10.973, 20.854], [1.521, 13.544, 20.834], [4.818, 3.697, 20.921], [3.888, 13.324, 21.099], [3.464, 6.019, 20.973], [1.927, 8.382, 21.01], [5.251, 11.021, 21.1], [4.293, 4.879, 23.043], [5.723, 2.402, 23.043], [2.863, 7.356, 23.043], [6.2, 9.833, 23.043], [4.77, 12.31, 23.043], [6.677, 4.879, 23.043], [3.34, 2.402, 23.043], [5.247, 7.356, 23.043], [3.817, 9.833, 23.043], [2.387, 12.31, 23.043], [5.962, 6.118, 25.098], [7.392, 3.641, 25.098], [4.532, 8.594, 25.098], [3.102, 11.071, 25.098], [1.672, 13.548, 25.098], [5.008, 3.641, 25.098], [4.055, 13.548, 25.098], [3.578, 6.118, 25.098], [2.148, 8.594, 25.098], [5.485, 11.071, 25.098]]}, "structure_relaxed_by_DFT": {"cell_angstrom": [[4.767, 0.0, 0.0], [-2.383, 12.384, 0.0], [0.0, 0.0, 30.598]], "elements": ["Ta", "Ta", "Ta", "Si", "Si", "Si", "Si", "Si", "Si", "Ta", "Ta", "Ta", "Si", "Si", "Si", "Si", "Si", "Si", "Ta", "Ta", "Ta", "Si", "Si", "Si", "Si", "Si", "Si", "Ta", "Ta", "Ta", "Si", "Si", "Si", "Si", "Si", "Si", "Ta", "Ta", "Ta", "Si", "Si", "Si", "Si", "Si", "Si", "Ta", "Ta", "Ta", "Si", "Si", "Si", "Si", "Si", "Si", "Zn", "Zn", "Zn", "Zn", "Zn", "Cu", "Cu", "Cu", "Cu", "Cu", "Zn", "Zn", "Zn", "Zn", "Zn", "Cu", "Cu", "Cu", "Cu", "Cu", "Zn", "Zn", "Zn", "Zn", "Zn", "Cu", "Cu", "Cu", "Cu", "Cu", "Zn", "Zn", "Zn", "Zn", "Zn", "Cu", "Cu", "Cu", "Cu", "Cu"], "positions_angstrom": [[2.385, 0.001, 5.676], [0.001, 4.129, 5.676], [2.385, 8.257, 5.676], [0.022, 1.412, 5.501], [2.405, 5.54, 5.501], [0.022, 9.668, 5.501], [2.365, 2.716, 5.5], [-0.019, 6.844, 5.5], [2.365, 10.972, 5.5], [3.576, 2.064, 7.782], [1.192, 6.192, 7.782], [-1.191, 10.32, 7.782], [1.261, 3.483, 7.76], [-1.122, 7.611, 7.76], [1.261, 11.739, 7.76], [1.124, 0.645, 7.76], [3.507, 4.773, 7.76], [1.124, 8.901, 7.76], [1.192, 2.064, 9.962], [-1.192, 6.192, 9.962], [1.192, 10.32, 9.962], [3.632, 0.655, 9.962], [1.249, 4.783, 9.962], [-1.134, 8.911, 9.962], [3.518, 3.473, 9.962], [1.134, 7.601, 9.962], [-1.249, 11.729, 9.962], [2.385, -0.002, 12.158], [-0.0, 4.124, 12.152], [2.384, 8.256, 12.153], [0.006, 1.314, 12.148], [2.389, 5.444, 12.152], [0.01, 9.565, 12.15], [2.374, 2.814, 12.15], [-0.007, 6.937, 12.152], [2.378, 11.065, 12.15], [3.574, 2.055, 14.33], [1.188, 6.185, 14.344], [-1.193, 10.314, 14.333], [1.268, 3.461, 14.348], [-1.11, 7.607, 14.332], [1.266, 11.713, 14.34], [1.117, 0.659, 14.336], [3.49, 4.762, 14.329], [1.112, 8.911, 14.352], [1.196, 2.042, 16.493], [-1.199, 6.178, 16.442], [1.187, 10.334, 16.497], [3.519, 0.666, 16.541], [1.087, 4.774, 16.545], [-1.299, 8.878, 16.574], [3.674, 3.481, 16.578], [1.294, 7.593, 16.548], [-1.133, 11.705, 16.539], [4.689, 5.271, 18.801], [5.772, 2.358, 19.117], [2.398, 7.004, 18.823], [6.123, 9.865, 19.103], [4.778, 12.334, 18.864], [7.115, 4.401, 18.42], [3.432, 2.173, 18.516], [4.752, 7.898, 18.392], [3.704, 10.16, 18.524], [2.39, 12.36, 18.445], [5.886, 6.075, 20.909], [7.299, 3.553, 20.833], [4.384, 8.623, 20.78], [2.939, 11.027, 20.813], [1.615, 13.549, 20.801], [4.885, 3.736, 20.902], [3.99, 13.411, 21.046], [3.499, 6.075, 20.919], [2.016, 8.427, 20.944], [5.312, 11.073, 21.05], [4.278, 4.885, 22.984], [5.708, 2.409, 22.984], [2.848, 7.362, 22.984], [6.185, 9.839, 22.984], [4.755, 12.316, 22.984], [6.662, 4.885, 22.984], [3.325, 2.408, 22.984], [5.232, 7.362, 22.984], [3.802, 9.839, 22.984], [2.372, 12.316, 22.984], [5.947, 6.124, 25.038], [7.377, 3.647, 25.038], [4.517, 8.601, 25.038], [3.087, 11.077, 25.038], [1.657, 13.554, 25.038], [4.994, 3.647, 25.039], [4.04, 13.554, 25.039], [3.564, 6.124, 25.039], [2.134, 8.6, 25.039], [5.47, 11.077, 25.039]]}, "work_of_adhesion_is_capped": "The calculated work to part is larger than the metal's own work of cohesion, so the work of adhesion is the latter. The work to part is the interface's, and a margin of under about 0.1 J/m² doesn't settle which would break first.", "run_times": ["search of a film's placings with PET-MAD (94 atoms): 91 s on 16 vCPUs (AMD EPYC).", "r²SCAN+rVV10 relaxation of a slab, 5 runs (40 to 94 atoms): 45 to 300 s each on 16 vCPUs (AMD EPYC)."]}